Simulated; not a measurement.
{"formula": "GaO", "space_group": "P4_12_12", "property": "Seebeck coefficient against doping and temperature", "of": {"carriers": "holes"}, "method": {"name": "Boltzmann equation at a constant relaxation time, on HSE06's bands with spin–orbit coupling, as our own script fitted them to its levels and r²SCAN's", "program": "The DFT code and BoltzTraP2 26.3.1"}, "notes": ["BoltzTraP2 interpolated the bands from 161 k-points that symmetry leaves distinct, and misses further points near the edges by about 2 meV.", "Each mass is that of one parabolic band with as many holes and the same conductivity or Seebeck coefficient.", "The values without an axis are for grains of all orientations side by side.", "While one sign of carrier conducts, the coefficient depends on how the relaxation time changes with energy, and not on its length. The second set of values has scattering in proportion to the density of states, which in doped crystals missed measurements by more, nearly always falling short, and sometimes had the wrong sign.", "Doping only moves the Fermi level in the static crystal's bands, which is crude at 10²¹ per cm³. Phonon drag and polarons are left out, and whether the crystal can be so doped or so heated isn't calculated.", "The remaining notes are on the crystal's structure and ground state.", "The crystal lies 61 meV per atom above another structure of this formula, one from our own calculations in space group Pbca.", "The gap in r²SCAN is typically 20 to 30% too narrow, by our tests."], "caution": "Some of these results are doubtful; see the notes after them.", "structure": {"cell": {"a": 5.351, "c": 8.961}, "sites": [["Ga", "8b", 0.0532, 0.1641, 0.1523], ["O", "8b", 0.0587, 0.7375, 0.4604]], "relaxed_in": "r²SCAN", "starting_structure": "a calculated one from the Alexandria database"}, "values": {"net_doping_per_cm3": [1e+18, 1e+19, 1e+20, 1e+21], "seebeck_coefficient_microvolt_per_K": {"300 K": [832, 633, 434, 233], "600 K": [858, 660, 461, 259], "900 K": [868, 670, 471, 269]}, "seebeck_coefficient_with_scattering_by_density_of_states_microvolt_per_K": {"300 K": [838, 640, 442, 240], "600 K": [885, 687, 488, 288], "900 K": [913, 715, 516, 316]}, "seebeck_coefficient_by_axis_microvolt_per_K": {"a": {"300 K": [831, 633, 434, 232], "600 K": [856, 658, 459, 256], "900 K": [863, 664, 466, 263]}, "c": {"300 K": [832, 633, 435, 235], "600 K": [865, 666, 468, 266], "900 K": [883, 685, 486, 286]}}, "conductivity_over_relaxation_time_1e18_per_ohm_m_s": {"300 K": [0.0032, 0.032, 0.32, 3.3], "600 K": [0.0034, 0.034, 0.34, 3.5], "900 K": [0.0033, 0.033, 0.33, 3.3]}, "conductivity_over_relaxation_time_by_axis_1e18_per_ohm_m_s": {"a": {"300 K": [0.0036, 0.036, 0.36, 3.8], "600 K": [0.0038, 0.038, 0.38, 3.9], "900 K": [0.0036, 0.036, 0.36, 3.6]}, "c": {"300 K": [0.0024, 0.024, 0.24, 2.5], "600 K": [0.0026, 0.026, 0.26, 2.7], "900 K": [0.0026, 0.026, 0.26, 2.7]}}, "fermi_level_below_the_valence_band_top_eV": {"300 K": [-0.19, -0.13, -0.07, -0.01], "600 K": [-0.42, -0.3, -0.18, -0.05], "900 K": [-0.66, -0.48, -0.3, -0.11]}, "conductivity_mass_in_electron_masses": {"300 K": [8.9, 8.9, 8.9, 8.5], "600 K": [8.2, 8.2, 8.2, 8.1], "900 K": [8.6, 8.6, 8.6, 8.6]}, "seebeck_mass_in_electron_masses": {"300 K": [14, 14, 14, 13], "600 K": [8.4, 8.4, 8.4, 7.9], "900 K": [6.1, 6.1, 6.0, 5.7]}, "highest_power_factor_over_relaxation_time_1e10_W_per_m_K2_s": {"300 K": 18, "600 K": 23, "900 K": 24}, "doping_at_that_power_factor_per_cm3": {"300 K": 1e+21, "600 K": 1e+21, "900 K": 1e+21}, "seebeck_coefficient_at_that_power_factor_microvolt_per_K": {"300 K": 233, "600 K": 259, "900 K": 269}, "gap_of_these_bands_eV": 4.85}, "ground_state": {"method": "r²SCAN", "program": "dft", "energy_above_hull_meV_per_atom": 61, "magnetic_order": "none"}, "notes_on_the_results": {"notes": ["The holes are so heavy that they may hop rather than move in bands, which the calculation assumes.", "The bands are r²SCAN's, corrected by a fit to HSE06's own levels at 36 k-points. Near the edges the fit misses a point that is left out of it by about 2 meV, on average.", "The bands have a gap of 4.85 eV, against a gap of 4.08 eV in r²SCAN with spin–orbit coupling.", "Within 0.3 eV of their top, the valence bands have maxima at Γ (one valley) and at Z (one valley, 0.04 eV lower). Valleys with a barrier of under 15 meV between them count as one.", "The highest power factor is sought among the dopings of 10¹⁷ to 10²¹ per cm³ that give the coefficient the carriers' own sign, and leave the Fermi level within 0.5 eV of the gap. At 300, 600 and 900 K it is still rising at one of those limits."], "on_the_method": {"known_error": "In our only tests with gaps over 1 eV in r²SCAN, on three oxides and TiCoSb, whose gaps reach 2.2 eV, it fell short of all 14 measured coefficients, typically by a third."}}, "run_times": {"this_property": ["r²SCAN+SOC single point with band energies, 6 runs (16 atoms, 36 k-points): from 13 s (bands at 6 k-points) to 51 s (bands at 61 k-points) on 16 vCPUs (AMD EPYC), summing to 3.0 min.", "r²SCAN+SOC single point with band energies (16 atoms, 36 k-points, bands at 2 k-points): 27 s on 4 vCPUs (AMD EPYC).", "Gaussian-process model of a hybrid's correction to the bands, 3 runs: 1 to 2 s each on 4 vCPUs, summing to 5 s.", "HSE06+SOC single point with band energies, 3 runs (16 atoms, 18 k-points, light settings): from 4.3 min (bands at 9 k-points) to 4.9 min (bands at 12 k-points) on 16 vCPUs (AMD EPYC), summing to 14 min.", "BoltzTraP2, band interpolation and Boltzmann transport (16 atoms, 16 bands, 161 irreducible k-points): 5 s on 4 vCPUs (Intel Xeon).", "BoltzTraP2, band interpolation and search for valleys (16 atoms, 16 bands, 161 irreducible k-points): 2 s on 4 vCPUs (Intel Xeon).", "Together these used 4.5 vCPU-hours."]}}